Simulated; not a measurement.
{"film": "MoSi2", "face": "tetragonal MoSi₂(110)", "precursor": "MoBr4", "co_reactants": ["SiH4"], "about": "A calculated cycle of thermal atomic layer deposition (ALD), in growth on one face of the film itself, so it says nothing of nucleation on another material. Its values are calculated, and use a measurement only where they say so. The precursor and the process may never have been tried, and volatility wasn't calculated. * marks an adsorbed species, (g) a gas and (s) a solid. Formulas show which atoms are joined, and no multiple bonds.", "caveat": "In rev-vdW-DF2's tests of this slab with Cl, CO and an adatom, a finer k-mesh than the energies' moved an energy of adsorption by up to 0.005 eV (0.2%), a wider cell (where the site was the same) by 0.007 eV (0.3%), and more held layers by 0.04 eV (2.1%), where the percentages are of those energies' mean size. The film is taken to be this form of the crystal, though it may grow in another, or be amorphous.", "series": ["Thermal ALD on tetragonal MoSi₂(110) with SiH4, in which the metal's precursor changes", "Thermal ALD on tetragonal MoSi₂(110) from MoBr4, in which the co-reactant changes", "Thermal ALD from MoBr4 and SiH4, in which the film or its face changes"], "conditions": "MoBr4 at 10 Pa for 2 s, then SiH4 at 100 Pa for 10 s, each followed by 5 s in vacuum.", "method": {"slab": "The slab was cut from the crystal at rev-vdW-DF2's lattice (a = 3.215, c = 7.867 Å), and is 6.8 Å thick, with its lowest 50% of atoms held and Mo and Si outermost. In rev-vdW-DF2 its surface energy is 8% above that of the lowest face that was tried, (112), at chemical potentials midway between those of the film's equilibria with its two neighbouring solids.", "dft": "Plane-wave PAW DFT in our DFT code. Each adsorbed fragment and each step was calculated alone on a slab about 11 to 14 Å wide. Learned potentials proposed poses and paths, and rev-vdW-DF2 gave the structures and the adsorbates' harmonic vibrations. r²SCAN+rVV10, optB88-vdW and RPBE are single points on those. optB88-vdW is close kin to rev-vdW-DF2, so their agreement shows little. RPBE has no dispersion, and can leave a molecule unbound on those structures, which acts as a false barrier to its landing, so its kinetics means little for bulky precursors.", "network": "The steps were listed by rule: the loss of each ligand, the scissions of small fragments, chosen transfers of H and of ligands, and the ways to volatile products. A step outside that list may be faster. A metal complex or silane that any of our cycles doses is taken only in the pose in which it lands, even where a step makes it on the face. Some have a form that is lower by 0.2 to about 2 eV, so such a step can be far too slow.", "rates": "Harmonic transition-state theory, on the adsorbates' own modes less a saddle's lowest, with those under 50 cm⁻¹ raised to that, and ideal gases with their full entropy. There's no tunnelling, and equivalent paths count once. Diffusion and a molecule's landing in its adsorbed state are assumed to have no barrier. An atom joins or leaves a solid, with no barrier, as a bare adatom. On a flat face a lone one usually lies well above the solid, so the last ligand may leave more easily at a real step or island. A metal atom can also do so with one of the face's O, as at a kink, and in a further run with one halogen. Either can give etching, which may or may not be real. Where DFT's layers of a compound film's own elements, or of Al or Zn, gather into islands, atoms also pass straight between those and the solids, which can speed etching as well as growth, though a step's values are a lone adatom's. Other atoms first have to leave theirs.", "simulation": "Our own mean-field rate equations, with 15 sites a nm² and nothing fitted to measurements, ran from the clean face for up to 100 cycles. Residues can go on building up for thousands, so even a growth that isn't marked as still changing may later fall, or stop. By-products never return, one with a metal, Si or B but no C or H leaves no faster than its vapour pressure in that functional allows (where it isn't also a reactant, and the calculated solids and 100 Pa of O2 can make it up; RPBE's is often many powers of ten above the others', and can give false etching), and the face keeps its structure. In a cycle, residues stay on top and block the face, and a solid that their chemical potentials favour is only noted. The precursor was also run by itself, on the steps that all its cycles on this face share, and once more with its metal's carbides, nitrides, oxides and phosphides free to grow and one atomic layer of the film within reach. Any carbon of its own can also become graphite, with no barrier, in a third such run, and in no other. In those three its own O, and its N except on a nitride, are crowded as its other fragments are. No other solid has a surface of its own, so the model can miss the growth of an oxide that ends a real window. The cycles ended sooner only where they repeated exactly, or were very slow to integrate. Any others are marked as still changing if their deposit varied by over 5% plus 0.005 atoms a nm² in the last 30, unless they swing. A swing's mean can depend on the time steps. The metal and each calculated compound of the film's two elements can grow, with no barrier to nucleation or to mixing, though a bare metal atom reaches a compound only through its pure solid, and one atomic layer of the earlier film can react in each cycle, or in the whole of a reactant's run by itself. Many windows rest on that depth. Si or B that nothing takes up stays adsorbed, so its dose limits itself by assumption. Bare foreign adatoms that are under 1e-20 a site name no solid, unless the face also holds islands of them, or bare carbon chains.", "crowding": "A fragment's binding weakens as in DFT's layers of it, or of one with the same two or more atoms other than H, and steeply beyond the densest, which a small cell can make too sharp for a large ligand. Any other, and NH3, is raised by the layer's spreading pressure times its van der Waals footprint, and if it's volatile by at most its binding. Any attraction in DFT's layers is left out, unless single atoms gather into islands. A gas with a calculated vapour pressure counts as volatile above 1e-4 Pa, a sharp switch that can itself start or stop the growth. Only this cycle's own layers lend their curves, so another cycle on this face may crowd the same fragment differently. A molecule that may lie on top of the layer takes almost no room, so one that evaporates slowly can pile up past a layer. A metal complex's saddle is raised as its reactants are, and any other by the mean of its two sides. There are no hydrogen bonds between unlike species, so NH3 and H2O are hindered too much. In 5678 of our rev-vdW-DF2 calculations of a fragment or a saddle in a layer of another, made after this rule was chosen, the mean rise was 0.52 eV, and 0.80 eV by this rule, whose mean error was 0.50 eV (77% of the rises' mean size). 40% of those layers were of O, CO, Cl or F, and 75% on pure metals. A full layer can jam, since a step's products need their whole size in it, which can give a false lack of growth. Growth can be very sensitive to those sizes: making one residue 7% smaller cut one cycle's a hundredfold, and giving fragments that differ only in H their own sizes, in place of one, moved some onsets by over 200 K, in several functionals alike. The model also assumes that H crowds only H, that bare metal atoms crowd only each other, that a co-reactant's own O, N, halogen, Si, B, Al or Zn species crowd only each other (but for O beside a halide or oxide precursor), and that all the rest crowd each other. In DFT's layers those groups do crowd each other. The assumption stands in for a real layer's defects and for reactions on top of it, so the groups' amounts can add up to more than a real face holds. One further run has a single group."}, "checks_against_measurements": ["This model missed our pass mark against published processes (70% of each outcome right, and temperatures within 50 K, better than guessing their median and 75% in order). So did an earlier version, whose cases guided its changes. It ran at its own doses, on flat faces, and is fitted to no case, but wasn't built blind to any. Growth counted, self-limited or not, at any temperature that the paper tried, unless one foreign solid stayed favoured. The figures are rev-vdW-DF2's. Its new cases are too few for a pass. Of 6 processes that grew the metal, it grew it in 3, but all of those are just old cases with one more dose. In 6 that grew an oxide or a nitride, it grew no metal, but nothing else either. For 7 precursors, its temperatures of decomposition were a mean 219 K from the published ones (42% of the absolute temperature; +162 K with its sign), or 120 K (23%; +40 K) if their carbon can become graphite, against 85 K for guessing their median. Many of the published ones are only upper bounds, and one is disputed. On the old cases, which are no test of the changes, it grew the metal in 19 of the 24 that did (RPBE in 4, and rev-vdW-DF2 in 2 if every adsorbate crowds every other), and wrongly in 3 of the 11 that didn't. It was off by 78 K (16%; +58 K) in 18 lowest reported temperatures of growth, against 47 K for guessing, and by 267 K (50%; +255 K) in 8 of decomposition, or 126 K (24%; +37 K) with graphite, against 86 K. Temperatures outside 50 to 650 °C count as those ends, and without graphite 9 of the 15 precursors didn't decompose below 650 °C. Most of the processes that grew the metal burn the ligands of Ru, Rh or Ir, and none confirms the model's growth from a chloride, or of a silicide or an aluminide.", "The model also missed our pass mark on published processes for Co, Cu, Ni, Pt, W and four nitrides, with no silicide or aluminide among them. They were listed beforehand, but the model was then changed after runs on closely related cycles, and a few weren't calculated. In rev-vdW-DF2 it grew the metal in 13 of 15 that did (7 if every adsorbate crowds every other, and 4 in RPBE), though two of those were only a Cu precursor's own decomposition. The count stayed at 13 until more of nitrogen's steps were added, which made it 14, but that came after these results had been seen, so the gain is no test. It grew the metal in just 2 of 12 more that had been set aside as poorer tests. It grew a conducting nitride in 2 of 10 that did, and only from 450 °C. Of 28 that gave an oxide, another nitride or nothing, it wrongly grew the conductor in 11 (4 with that crowding), and nothing in 14. With O₂ or O₃ as the only co-reactant, all 12 processes of Co, Cu, Ni and W really gave oxides, but it gave the metal in 7. It was off by a mean 122 K (23% of the absolute temperature; +89 K with its sign) in 11 lowest reported temperatures of growth, most of all on the nitrides, against 79 K for guessing their median. In 11 temperatures of decomposition, many only bounds and none on Cu or Ni, it was off by 264 K (51%; +264 K), or 135 K (26%; +84 K) with graphite, against 66 K. Those figures count as 650 °C the 2 that didn't grow below that, and the 7 that didn't decompose (1 with graphite).", "Against the tabulated enthalpies of 26 whole reactions of 12 precursors (halides, carbonyls and RuO₄), for each molecule of precursor, the mean absolute error was 1.57 eV (47% of the mean size) in rev-vdW-DF2, 1.59 (47%) in r²SCAN+rVV10, 1.94 (57%) in optB88-vdW and 1.76 (52%) in RPBE. Every one was too far uphill in every method, so the methods' spread doesn't show this error. VASP repeated three of them in all but RPBE, and was a further 0.05 to 0.36 eV uphill (2% to 13% of the error). In rev-vdW-DF2, 93 differences between them of over 0.3 eV (5.1 on average) were 15% off, and 95% had the right sign. So rev-vdW-DF2 missed our pass mark (0.5 eV and 15%). For 3 that burn two precursors' ligands, the mean absolute error was 5.53 eV (8.9% of the mean size) in rev-vdW-DF2, 4.46 (7.1%) in r²SCAN+rVV10, 5.67 (9.1%) in optB88-vdW and 4.88 (7.8%) in RPBE. So rev-vdW-DF2 missed our pass mark (the same).", "Against 15 barriers of small molecules on Ru, Rh, Ir and NiAl, derived from measurements (three are those of functionals that match molecular beams, one of them RPBE), the mean absolute error was 0.41 eV (46% of the mean size) in rev-vdW-DF2, 0.50 (55%) in r²SCAN+rVV10, 0.35 (39%) in optB88-vdW and 0.16 (18%) in RPBE. On average rev-vdW-DF2 put the 7 from the gas 0.56 eV (77%) too low, the 5 splittings on the surface 0.29 eV (31%) too low and the 3 recombinations 0.28 eV (22%) too high. In rev-vdW-DF2, 29 differences between them of over 0.2 eV (0.87 on average) were 58% off, and 86% had the right sign. So rev-vdW-DF2 missed our pass mark (0.2 eV and 25%, with differences under 50% off and 85% right in sign). RPBE met it. Trends between faces are barely tested. No measured case had a halogen, a precursor or a large ligand, or was on Mo or a silicide.", "Against 9 binding energies of H, O and small molecules on Ru, Rh and Ir, derived from measurements, the mean absolute error was 0.33 eV (29% of the mean size) in rev-vdW-DF2, 0.49 (43%) in r²SCAN+rVV10, 0.33 (29%) in optB88-vdW and 0.29 (25%) in RPBE. In rev-vdW-DF2, all of them were too strong. RPBE's error is mostly that of NH₃ and two alkanes, which it binds too weakly or not at all. In rev-vdW-DF2, 7 differences between them of over 0.2 eV (0.61 on average) were 25% off, and 100% had the right sign. So rev-vdW-DF2 missed our pass mark (0.2 eV and 25%, with differences under 50% off and 85% right in sign). Trends between faces are barely tested. No measured case had a halogen, a precursor or a large ligand, or was on Mo or a compound."], "this_network": {"fragments": 25, "steps": {"with a saddle": 27, "with no saddle on their lowest proposed path": 3, "with an estimated top": 3, "dropped, since a fragment of theirs falls apart by itself": 1}, "layers": 6}, "how_steps_are_given": "Each functional's list is the reaction energy and the barrier (electronic, in eV), and log10 of the rate constant per second at 200, 300 and 400 °C. All are for the bare face, and count from reactants that lie apart, so crowding changes them. A rate is the constant times each reactant's coverage, and a landing's is for one site at its dose's pressure. The bonds and the prefactor are rev-vdW-DF2's, and the prefactor goes with the electronic barrier at 300 °C. The lists of fastest steps rank only scissions, chosen transfers and desorption, and not additions or most other reverse steps, which may be faster.", "cycle": {"simulation": "rev-vdW-DF2's at 425 °C", "outcome": "self-limited growth; a dose converts or removes nearly all of the main solid within reach, so the amounts may depend on that assumed depth", "its last cycle's balance for each Mo atom, to two figures, without traces but with side reactions, which an endless supply of gas can make huge": "1.1 MoBr4(g) + 3.1 SiH4(g) → MoSi2(s) + 0.1 MoBr3(g) + 0.95 SiBr4(g) + 0.09 SiBr2(g) + 6.1 H2(g)", "route": "One closed route along that cycle's net flows, for one unit of MoSi2. Others run beside it, so its net reaction needn't be the balance.", "net": {"reaction": "MoBr4(g) + 3 SiH4(g) → MoSi2(s) + SiBr4(g) + 6 H2(g)", "electronic energy, and free energy at 200, 300 and 400 °C with each gas at 1 bar, in eV": {"rev-vdW-DF2": [-3.99, -5.3, -5.54, -5.79], "r²SCAN+rVV10": [-3.75, -5.07, -5.31, -5.56], "optB88-vdW": [-3.3, -4.61, -4.85, -5.11], "RPBE": [-2.99, -4.31, -4.54, -4.8]}, "agreement": "The functionals agree on the sign at 300 °C, where they differ by up to 1.00 eV, or 20% of its mean size.", "by_other_methods": {"about": "Enthalpy at 298 K, partly from measurement. The gases and the solid's free atoms are in each method, in Gaussians, with rev-vdW-DF2's vibrations. The atoms condense by their elements' measured enthalpies of sublimation (CRC Handbook, 2000), and a compound forms from its elements in rev-vdW-DF2. It has no spin–orbit coupling, whose lowering of a heavy atom would put deposition further downhill. No rate or simulation uses it. Against the tabulated enthalpies of 12 reductions of gaseous halides and oxides by H₂, the mean absolute error was 0.46 eV (20% of the mean size) in ωB97M-V, 0.55 (23%) in ωB97M(2) and 0.35 (15%) in CCSD(T). So ωB97M-V missed our pass mark (0.5 eV and 15%). On the 26 reactions by which the slabs' methods were checked, the mean absolute error was 0.72 eV (21% of the mean size) in ωB97M-V, 0.85 (25%) in ωB97M(2) and 0.32 (9.4%) in CCSD(T). On the 3 that burn ligands, the mean absolute error was 1.68 eV (2.7% of the mean size) in ωB97M-V, 1.68 (2.7%) in ωB97M(2) and 0.32 (2.1%) in CCSD(T) (on the 1 that gave a value). No scored case had Rh or Ir.", "enthalpy_at_25_°C_eV": {"CCSD(T)": -5.12, "ωB97M-V": -4.99, "ωB97M(2)": -4.64}}}, "doses": [{"dose": "MoBr4", "sum": "MoBr4(g) + 4/3 Si* → 1/3 Mo3Si(s) + SiBr4(g)", "steps": [{"step": "MoBr4(g) → MoBr4*", "rev-vdW-DF2": [-5.46, 0.0, 3.6, 3.6, 3.5], "r²SCAN+rVV10": [-5.47, 0.0, 3.6, 3.6, 3.5], "optB88-vdW": [-5.34, 0.0, 3.6, 3.6, 3.5], "RPBE": [-3.37, 0.0, 3.6, 3.6, 3.5]}, {"step": "MoBr4* → MoBr3* + Br*", "rev-vdW-DF2": [0.37, 0.54, 7.3, 8.3, 9.0], "r²SCAN+rVV10": [0.55, 0.55, 8.0, 9.0, 9.7], "optB88-vdW": [0.32, 0.49, 7.9, 8.8, 9.4], "RPBE": [0.2, 0.43, 8.6, 9.3, 9.9], "bonds_at_the_saddle": "Mo–Br 3.72 Å", "log10_prefactor": 13.1}, {"step": "MoBr3* → MoBr2* + Br*", "note": "Its lowest proposed path only rose, with no saddle, so the barrier is a lower bound for that path.", "rev-vdW-DF2": [0.1, 0.1, 11.7, 11.8, 11.9], "r²SCAN+rVV10": [0.09, 0.09, 12.3, 12.5, 12.7], "optB88-vdW": [0.08, 0.08, 11.7, 11.9, 11.9], "RPBE": [0.04, 0.04, 11.9, 12.0, 12.1], "log10_prefactor": 12.6}, {"step": "MoBr2* → MoBr* + Br*", "rev-vdW-DF2": [0.61, 1.5, 3.5, 4.9], "r²SCAN+rVV10": [0.71, 1.15, 0.8, 3.0, 4.5], "optB88-vdW": [0.54, 1.06, 1.8, 3.7, 5.1], "RPBE": [0.33, 1.07, 1.8, 3.7, 5.1], "bonds_at_the_saddle": "Mo–Br 3.48 Å", "log10_prefactor": 13.1}, {"step": "MoBr* → Mo* + Br*", "rev-vdW-DF2": [0.62, 0.83, 3.9, 5.4, 6.5], "r²SCAN+rVV10": [0.75, 0.9, 3.2, 4.8, 6.0], "optB88-vdW": [0.63, 0.84, 3.8, 5.3, 6.4], "RPBE": [0.83, 1.0, 2.0, 3.9, 5.2], "bonds_at_the_saddle": "Mo–Br 4.88 Å", "log10_prefactor": 12.7}, {"step": "Br* + Si* → SiBr*", "rev-vdW-DF2": [0.43, 0.47, 7.5, 8.3, 9.0], "r²SCAN+rVV10": [0.5, 0.58, 6.3, 7.4, 8.1], "optB88-vdW": [0.46, 0.48, 7.4, 8.3, 8.9], "RPBE": [0.43, 0.48, 7.3, 8.2, 8.9], "bonds_at_the_saddle": "Si–Br 3.31 Å", "log10_prefactor": 12.5}, {"step": "SiBr* + Br* → SiBr2*", "rev-vdW-DF2": [0.07, 0.47, 7.4, 8.2, 8.9], "r²SCAN+rVV10": [0.16, 0.54, 6.7, 7.7, 8.4], "optB88-vdW": [0.09, 0.5, 7.1, 8.0, 8.7], "RPBE": [0.14, 0.54, 6.7, 7.7, 8.4], "bonds_at_the_saddle": "Si–Br 4.34 Å", "log10_prefactor": 12.4}, {"step": "SiBr2* + Br* → SiBr3*", "rev-vdW-DF2": [0.41, 0.54, 6.4, 7.4, 8.1], "r²SCAN+rVV10": [0.38, 0.52, 6.6, 7.6, 8.3], "optB88-vdW": [0.44, 0.54, 6.4, 7.4, 8.1], "RPBE": [0.3, 0.41, 7.8, 8.6, 9.1], "bonds_at_the_saddle": "Si–Br 3.87 Å", "log10_prefactor": 12.2}, {"step": "SiBr3* + Br* → SiBr4*", "rev-vdW-DF2": [0.6, 0.93, 2.1, 3.9, 5.1], "r²SCAN+rVV10": [0.62, 0.93, 2.1, 3.8, 5.0], "optB88-vdW": [0.57, 0.89, 2.5, 4.2, 5.4], "RPBE": [0.61, 0.92, 2.3, 4.0, 5.2], "bonds_at_the_saddle": "Br–Si 3.89 Å", "log10_prefactor": 12.0}, {"step": "SiBr4* → SiBr4(g)", "rev-vdW-DF2": [2.52, 2.52, -9.9, -5.4, -2.3], "r²SCAN+rVV10": [2.35, 2.35, -8.1, -3.9, -1.0], "optB88-vdW": [2.55, 2.55, -10.3, -5.8, -2.6], "RPBE": [0.96, 0.96, 6.7, 8.3, 9.4], "log10_prefactor": 16.7}, {"step": "Mo* → Mo(s)", "reaction_energy_eV": {"rev-vdW-DF2": -1.89, "r²SCAN+rVV10": -2.04, "optB88-vdW": -1.8, "RPBE": -1.8}}, {"step": "3 Mo(s) + Si* → Mo3Si(s)", "times": "1/3", "reaction_energy_eV": {"rev-vdW-DF2": -0.9, "r²SCAN+rVV10": -1.05, "optB88-vdW": -0.75, "RPBE": -0.99}}]}, {"dose": "SiH4", "sum": "1/3 Mo3Si(s) + 3 SiH4(g) → MoSi2(s) + 6 H2(g) + 4/3 Si*", "steps": [{"step": "SiH4(g) → SiH4*", "times": "3", "rev-vdW-DF2": [-1.29, 0.0, 5.2, 5.1, 5.1], "r²SCAN+rVV10": [-1.41, 0.0, 5.2, 5.1, 5.1], "optB88-vdW": [-1.13, 0.0, 5.2, 5.1, 5.1], "RPBE": [-0.62, 0.0, 5.2, 5.1, 5.1]}, {"step": "SiH4* → SiH3* + H*", "times": "3", "rev-vdW-DF2": [0.03, 0.03, 12.8, 12.9, 12.9], "r²SCAN+rVV10": [0.13, 0.13, 11.9, 12.3, 12.5], "optB88-vdW": [-0.03, 0.02, 12.8, 12.9, 12.9], "RPBE": [0.02, 0.03, 12.7, 12.8, 12.8], "bonds_at_the_saddle": "Si–H 2.40 Å", "log10_prefactor": 13.1}, {"step": "SiH3* → SiH2* + H*", "times": "3", "rev-vdW-DF2": [-0.27, 0.22, 11.5, 11.8, 12.1], "r²SCAN+rVV10": [-0.34, 0.22, 11.4, 11.8, 12.0], "optB88-vdW": [-0.21, 0.26, 11.0, 11.4, 11.7], "RPBE": [-0.18, 0.23, 11.3, 11.7, 12.0], "bonds_at_the_saddle": "Si–H 2.51 Å", "log10_prefactor": 13.7}, {"step": "SiH2* → SiH* + H*", "times": "3", "note": "Its top isn't a converged saddle, but is held where a learned potential's was.", "rev-vdW-DF2": [0.09, 0.1, 12.3, 12.4, 12.5], "r²SCAN+rVV10": [0.13, 0.13, 12.1, 12.3, 12.4], "optB88-vdW": [0.07, 0.11, 12.2, 12.3, 12.5], "RPBE": [0.11, 0.11, 12.2, 12.4, 12.5], "log10_prefactor": 13.3}, {"step": "SiH* → Si* + H*", "times": "3", "rev-vdW-DF2": [-0.04, 0.19, 11.4, 11.7, 11.9], "r²SCAN+rVV10": [0.05, 0.3, 10.2, 10.7, 11.0], "optB88-vdW": [-0.04, 0.2, 11.3, 11.6, 11.8], "RPBE": [0.06, 0.26, 10.6, 11.1, 11.3], "bonds_at_the_saddle": "Si–H 2.08 Å", "log10_prefactor": 13.3}, {"step": "5/4 Mo3Si(s) + Si* → 3/4 Mo5Si3(s)", "times": "4/15", "reaction_energy_eV": {"rev-vdW-DF2": -0.4, "r²SCAN+rVV10": -0.45, "optB88-vdW": -0.32, "RPBE": -0.5}}, {"step": "1/7 Mo5Si3(s) + Si* → 5/7 MoSi2(s)", "times": "7/5", "reaction_energy_eV": {"rev-vdW-DF2": -0.23, "r²SCAN+rVV10": -0.28, "optB88-vdW": -0.11, "RPBE": -0.3}}, {"step": "2 H* → H2*", "times": "6", "rev-vdW-DF2": [-0.14, 0.15, 11.0, 11.3, 11.5], "r²SCAN+rVV10": [-0.21, 0.1, 11.5, 11.7, 11.8], "optB88-vdW": [-0.1, 0.22, 10.3, 10.7, 11.0], "RPBE": [-0.2, 0.11, 11.4, 11.6, 11.8], "bonds_at_the_saddle": "H–H 1.38 Å", "log10_prefactor": 12.6}, {"step": "H2* → H2(g)", "times": "6", "rev-vdW-DF2": [0.61, 0.61, 8.6, 9.6, 10.3], "r²SCAN+rVV10": [0.69, 0.69, 7.7, 8.9, 9.7], "optB88-vdW": [0.55, 0.55, 9.3, 10.1, 10.7], "RPBE": [0.38, 0.38, 11.1, 11.6, 12.0], "log10_prefactor": 15.0}]}]}, "competing_reactions": {"fastest_steps_of_each_reactant_and_ligand": {"MoBr4*": [{"step": "MoBr4* → MoBr3* + Br*", "values": "as above"}, {"step": "MoBr4* + SiH3* → MoBr3* + SiH3Br*", "rev-vdW-DF2": [0.49, 0.7, 5.8, 7.1, 8.0], "r²SCAN+rVV10": [0.67, 0.67, 6.3, 7.6, 8.6], "optB88-vdW": [0.48, 0.68, 6.0, 7.3, 8.2], "RPBE": [0.36, 0.7, 5.8, 7.1, 8.1], "bonds_at_the_saddle": "Mo–Br 4.37 Å, Br–Si 3.06 Å", "log10_prefactor": 13.3}, {"step": "MoBr4* + Si* → MoBr3* + SiBr*", "rev-vdW-DF2": [0.8, 1.08, 1.8, 3.8, 5.2], "r²SCAN+rVV10": [1.05, 1.11, 1.4, 3.5, 5.0], "optB88-vdW": [0.77, 1.05, 2.1, 4.1, 5.4], "RPBE": [0.62, 1.02, 2.4, 4.3, 5.6], "bonds_at_the_saddle": "Mo–Br 3.72 Å, Br–Si 2.65 Å", "log10_prefactor": 13.3}, {"step": "MoBr4* → MoBr4(g)", "rev-vdW-DF2": [5.46, 5.46, -38.5, -28.6, -21.7], "r²SCAN+rVV10": [5.47, 5.47, -38.7, -28.8, -21.8], "optB88-vdW": [5.34, 5.34, -37.3, -27.6, -20.8], "RPBE": [3.37, 3.37, -16.3, -10.3, -6.0], "log10_prefactor": 19.4}], "SiH4*": [{"step": "SiH4* → SiH3* + H*", "values": "as above"}, {"step": "SiH4* → SiH4(g)", "rev-vdW-DF2": [1.29, 1.29, 1.9, 4.3, 5.9], "r²SCAN+rVV10": [1.41, 1.41, 0.6, 3.2, 5.0], "optB88-vdW": [1.13, 1.13, 3.5, 5.6, 7.1], "RPBE": [0.62, 0.62, 9.0, 10.2, 10.9], "log10_prefactor": 15.6}, {"step": "SiH4* + Br* → SiH3* + HBr*", "rev-vdW-DF2": [1.27, 1.27, -0.5, 1.9, 3.5], "r²SCAN+rVV10": [1.4, 1.4, -1.7, 1.0, 2.8], "optB88-vdW": [1.28, 1.28, -0.6, 1.7, 3.4], "RPBE": [1.2, 1.22, -0.3, 2.0, 3.6], "bonds_at_the_saddle": "Si–H 2.44 Å, H–Br 1.48 Å", "log10_prefactor": 13.1}]}, "the_precursor_alone": {"about": "One dose and purge of the precursor on the clean face at 400 °C, in rev-vdW-DF2's simulation.", "gases_given_off_less_taken_up_per_nm2": {"MoBr4(g)": -10, "SiBr4(g)": 5.5, "MoBr3(g)": 0.99}, "left_on_each_nm2": {"MoBr4*": 2.3, "SiBr3*": 1.2, "SiBr4*": 0.46, "SiBr2*": 0.075}, "doubt": "For its gases to leave at 400 °C, the model's crowding has to weaken their binding: MoBr3's by at least 2.5 eV. On a real face they may stay, or react in another way.", "one_of_its_routes": "MoBr4(g) → MoBr4*", "steps": [{"step": "MoBr4(g) → MoBr4*", "values": "as above"}]}, "by_thermodynamics": {"about": "Each reactant's most favourable overall reaction by itself or with the film, whatever its rate, among the calculated solids and this network's gases, by rev-vdW-DF2's free energy at 300 °C.", "MoBr4": {"reaction": "8/7 MoSi2(s) + MoBr4(g) → 3/7 Mo5Si3(s) + SiBr4(g)", "electronic energy, and free energy at 200, 300 and 400 °C with each gas at 1 bar, in eV": {"rev-vdW-DF2": [-1.67, -1.53, -1.5, -1.47], "r²SCAN+rVV10": [-1.45, -1.31, -1.28, -1.25], "optB88-vdW": [-1.63, -1.49, -1.46, -1.43], "RPBE": [-1.31, -1.17, -1.14, -1.11]}, "agreement": "The functionals agree on the sign at 300 °C, where they differ by up to 0.36 eV, or 27% of its mean size."}, "SiH4": {"reaction": "SiH4(g) → Si(s) + 2 H2(g)", "electronic energy, and free energy at 200, 300 and 400 °C with each gas at 1 bar, in eV": {"rev-vdW-DF2": [-0.24, -0.74, -0.84, -0.94], "r²SCAN+rVV10": [-0.18, -0.69, -0.78, -0.88], "optB88-vdW": [-0.2, -0.7, -0.8, -0.9], "RPBE": [0.0, -0.51, -0.6, -0.7]}, "agreement": "The functionals agree on the sign at 300 °C, where they differ by up to 0.24 eV, or 32% of its mean size."}}, "decomposition_in_the_gas": {"method": "Single points in Gaussian bases in our DFT code, on PBE0-D3(BJ) structures, for the single steps that a search with the learned potential OrbMol-v2 found likeliest. Saddles have transition-state theory's rates, and bonds that break without one a ceiling, from rejoining at every collision. The rates are for 10 Pa of the vapour in 100 Pa of N2, and are forward ones alone, so less is lost where the products rejoin. Surfaces, chains and routes of several steps aren't counted, and can be far faster. Against 5 measured rates of silanes' and aluminium alkyls' eliminations at high pressure, the rates were off by a mean factor of 18.1 in ωB97M-V, 19.8 in PBE0-D3(BJ) and 86.0 in r²SCAN-D4. As free-energy barriers, in ωB97M-V, 8 differences between them of over 0.2 eV (0.68 on average) were 29% off, and 100% had the right sign. So ωB97M-V missed our pass mark (tenfold, with differences under 50% off and 85% right in sign). No transition metal's rate was checked, nor the slowing at low pressure. These rates aren't in the simulation.", "MoBr4": {"fastest_at_400_°C": "MoBr4 → MoBr3 + Br", "log10 of a ceiling on the calculated channels' forward rate per second at 200, 300 and 400 °C": {"ωB97M-V": [-12.1, -7.7, -4.7], "PBE0-D3(BJ)": [-14.4, -9.6, -6.3], "r²SCAN-D4": [-16.7, -11.4, -7.8], "ωB97M(2)": [-14.8, -9.8, -6.5], "CCSD(T)": [-13.7, -9.0, -5.8]}}, "SiH4": {"fastest_at_400_°C": "SiH4 → SiH2 + H2", "doubts": ["This molecule is one of the check's. At 837 °C and high pressure, ωB97M-V's rate for single molecules is 7.4 times too slow."], "log10 of the calculated channels' forward rate per second at 200, 300 and 400 °C": {"ωB97M-V": [-13.9, -9.4, -6.3], "PBE0-D3(BJ)": [-14.8, -10.2, -6.9], "r²SCAN-D4": [-15.2, -10.5, -7.2], "ωB97M(2)": [-14.9, -10.2, -7.0], "CCSD(T)": [-14.4, -9.8, -6.7]}}}}, "simulated_growth": {"about": "Simulated every 25 °C. Growth is the metal's atoms a nm² in the last cycle, and counts from 0.15. It's unlimited, as in chemical vapour deposition, if it's over 30 or if a dose of the precursor by itself still deposits over a quarter as much after 200 to 1,900 s of it, on the shared steps, which lack any traps or routes that this cycle's add. That deposit may then still be changing, by tenfold or more. What one reactant deposits otherwise is named at about that share, and etching is a net loss of the metal. Such rates assume an endless supply of gas. Self-limited growth needn't be saturated, since the cycle may clear the residues that stop a reactant by itself. A window is where growth is self-limited, the metal's share of the deposit is within 9 at.% of the film's, the precursor doesn't go on depositing with its residues, and no foreign solid is named. One is named only if it's favoured at the end of every dose (in unlimited growth, of the precursor's), among the elements and the incomplete set of compounds, nearly all binary, that were calculated. The face also has to hold over one atom a nm² of each of its foreign elements, even if only in whole ligands, so a solid may be favoured within a window too. Of several, the one that gains most for each of its atoms is named, though another may be more stable. Where the cycles swing, and no solid passes that test in all of them, one that passes it in over half of them is named. All four functionals put every checked deposition from a halide, a carbonyl or RuO4 too far uphill, by about half of its enthalpy's mean size, so a lack of growth, or etching, may be false even where they agree.", "doubt": "Any metal from the precursor by itself grows at this compound face's rates, though it would soon cover the face, so such growth may be false. MoBr3 leaves as fast as its vapour pressure in the model allows at 400 to 450 and 500 °C in r²SCAN+rVV10; 375 to 425 °C in optB88-vdW. That rate is an upper bound, and the pressure can be several powers of ten off, so any etching, onset or end of growth there is unsure. At 375 °C in optB88-vdW the cycles don't settle, but swing, and their mean is given. Such swings need the model's uniform layer, and may not be real. Whether the film grows up to 400 °C in rev-vdW-DF2 is reversed if a metal atom can join or leave the film with one halogen, as at a kink. Whether rev-vdW-DF2 has a window rests on which adsorbates are assumed to crowd each other.", "rev-vdW-DF2": {"outcomes": {"50 to 400 °C": "no growth of MoSi2", "425 to 600 °C": "self-limited growth; a dose converts or removes nearly all of the main solid within reach, so the amounts may depend on that assumed depth", "625 to 650 °C": "unlimited growth; a dose converts or removes nearly all of the main solid within reach, so the amounts may depend on that assumed depth"}, "°C": [100, 150, 200, 250, 300, 350, 400], "Mo in a cycle": [0, 0, 0, 0, 0, 0, 0.085], "Si in a cycle": [0, 0, 0, 0, 0, 0, 0.17], "Mo from the precursor alone": [0, 0.013, 0, 0.019, 0.013, 0, 0], "at_400_°C_where_the_cycles_give_no_growth": {"left_on_each_nm2": {"Si*": 15, "MoBr4*": 2.2}, "most_limiting_step": "SiBr* + Br* → SiBr2*, in the dose and purge of MoBr4. Its barrier on the bare face is 0.47 eV. Made ten times faster both ways, it raises the growth a few cycles later from 0.085 to 17, the most of 16 tried that pile up no residue. Over the last 20 of 200 more cycles the mean growth is 17 with that haste, and 0.085 without."}}, "r²SCAN+rVV10": {"outcomes": {"50 to 475 °C": "no growth of MoSi2", "500 to 650 °C": "self-limited growth; a dose converts or removes nearly all of the main solid within reach, so the amounts may depend on that assumed depth"}, "°C": [100, 150, 200, 250, 300, 350, 400], "Mo in a cycle": [0, 0, 0, 0, 0, 0, 0], "Si in a cycle": [0, 0, 0, 0, 0, 0, 0], "Mo from the precursor alone": [0, 0, 0.0053, 0, 0.0065, 0, 0.014], "at_400_°C_where_the_cycles_give_no_growth": {"left_on_each_nm2": {"Si*": 16, "MoBr4*": 2.3}, "most_limiting_step": "SiBr* + Br* → SiBr2*, in the dose and purge of MoBr4. Its barrier on the bare face is 0.54 eV. Made ten times faster both ways, it raises the growth a few cycles later from 0.001 to 0.0035, the most of 18 tried that pile up no residue. Over the last 20 of 200 more cycles the mean growth is 0.0035 with that haste, and 0.001 without."}}, "optB88-vdW": {"outcomes": {"50 to 350 °C": "no growth of MoSi2", "375 to 600 °C": "self-limited growth; a dose converts or removes nearly all of the main solid within reach, so the amounts may depend on that assumed depth", "625 to 650 °C": "unlimited growth; a dose converts or removes nearly all of the main solid within reach, so the amounts may depend on that assumed depth"}, "°C": [100, 150, 200, 250, 300, 350, 400], "Mo in a cycle": [0, 0, 0, 0, 0, 0.033, 20], "Si in a cycle": [0, 0, 0, 0, 0, 0.066, 39], "Mo from the precursor alone": [0.0069, 0.0066, 0.012, 0, 0, 0, 0], "where_the_layer_swings_from_cycle_to_cycle_so_that_the_last_ones'_mean_is_given": "375 °C", "at_350_°C_where_the_cycles_give_no_growth": {"left_on_each_nm2": {"Si*": 14, "MoBr4*": 2.3}, "most_limiting_step": "SiBr* + Br* → SiBr2*, in the dose and purge of SiH4. Its barrier on the bare face is 0.50 eV. Made ten times faster both ways, it raises the growth a few cycles later from 0.033 to 11, the most of 15 tried that pile up no residue. Over the last 20 of 200 more cycles the mean growth is 11 with that haste, and 0.033 without."}}, "RPBE": {"outcomes": {"50 to 175 °C": "no growth of MoSi2", "275 to 525 °C": "self-limited growth; a dose converts or removes nearly all of the main solid within reach, so the amounts may depend on that assumed depth", "550 to 650 °C": "etching; a dose converts or removes nearly all of the main solid within reach, so the amounts may depend on that assumed depth"}, "°C": [100, 150, 200, 250, 300, 350, 400], "Mo in a cycle": [0, 0, 0.63, 5.8, 11, 14, 16], "Si in a cycle": [0, 0, 1.3, 12, 22, 29, 33], "Mo from the precursor alone": [0, 0.0053, 0, 0, 0.0063, 0.081, 0.23], "at_175_°C_where_the_cycles_give_no_growth": {"left_on_each_nm2": {"Si*": 14, "MoBr4*": 2.2}, "most_limiting_step": "SiBr* + Br* → SiBr2*, in the dose and purge of MoBr4. Its barrier on the bare face is 0.54 eV. Made ten times faster both ways, it raises the growth a few cycles later from 4e-06 to 0.1, the most of 15 tried that pile up no residue. Over the last 20 of 200 more cycles the mean growth is 0.11 with that haste, and 4e-06 without."}}, "rev-vdW-DF2, if a metal atom can join or leave the film with one halogen, as at a kink": {"50 to 325 °C": "no growth of MoSi2", "350 to 525 °C": "self-limited growth; a dose converts or removes nearly all of the main solid within reach, so the amounts may depend on that assumed depth", "550 to 650 °C": "unlimited growth; a dose converts or removes nearly all of the main solid within reach, so the amounts may depend on that assumed depth"}}, "one_simulated_cycle": {"about": "Cycle 100 of rev-vdW-DF2's simulation at 425 °C, on each nm². Only the largest amounts are given.", "doses": [{"dose": "MoBr4", "gases_given_off_less_taken_up": {"MoBr4(g)": -19, "SiBr4(g)": 16, "MoBr3(g)": 1.8, "SiBr2(g)": 1.2}, "left_after_its_purge": {"MoBr4*": 2.3, "SiBr3*": 0.88, "SiBr4*": 0.27, "SiBr2*": 0.087}, "change_in_solids": {"Mo3Si(s)": 6.0, "MoSi2(s)": -5.0, "Mo(s)": 4.2}}, {"dose": "SiH4", "gases_given_off_less_taken_up": {"H2(g)": 110, "SiH4(g)": -54, "SiHBr3(g)": 0.69, "SiBr2(g)": 0.37, "SiBr4(g)": 0.35, "SiH3Br(g)": 0.11, "HBr(g)": 0.028}, "left_after_its_purge": {"Si*": 15, "MoBr4*": 2.1, "Br*": 0.23}, "change_in_solids": {"MoSi2(s)": 22, "Mo3Si(s)": -6.0, "Mo(s)": -4.2}}]}, "simulated_window_up_to_400_°C": {"rev-vdW-DF2": "none", "r²SCAN+rVV10": "none", "optB88-vdW": "375 to 400 °C", "RPBE": "200 to 400 °C", "agreement": "The functionals disagree on whether there is one.", "rev-vdW-DF2, if every adsorbate crowds every other": "375 to 400 °C", "rev-vdW-DF2, if a metal atom can join or leave the film with one halogen, as at a kink": "350 to 400 °C"}}